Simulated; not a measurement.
{"formula": "C10H8CoN8O2", "space_group": "P-1", "property": "effective masses", "method": {"name": "r²SCAN+rVV10 without spin–orbit coupling or phonons, as the bare bands' conductivity masses, averaged over each edge's carriers at 300 K", "program": "The DFT code and BoltzTraP2 26.3.1"}, "notes": ["A carrier's mass is the harmonic mean over directions.", "The distance to the next band is the least at one k-point, among the states within 0.1 eV of the edge.", "The moments are held in their order, which a real crystal may have lost at 300 K. Another order, even of nearly the same energy, can halve or double a heavy mass.", "Values are capped at 50 mₑ. A heavier mass is only rough, and the interpolation's noise can make it far too light.", "The remaining notes are on the crystal's structure and ground state.", "Without a U, the gap in r²SCAN+rVV10 of a compound with moments on an open d shell can be several times too narrow.", "r²SCAN+rVV10 can choose the wrong magnetic order, or give one to a crystal that really has none."], "caution": "Some of these results are doubtful; see the notes after them.", "structure": {"cell": {"a": 7.191, "b": 8.929, "c": 10.458, "alpha": 71.32, "beta": 72.94, "gamma": 69.03}, "sites": [["Co", "1a", 0, 0, 0], ["Co", "1g", 0, 0.5, 0.5], ["C", "2i", 0.0165, 0.3342, 0.8168], ["C", "2i", 0.0623, 0.9484, 0.7109], ["C", "2i", 0.1022, 0.7836, 0.5703], ["C", "2i", 0.1094, 0.3, 0.0162], ["C", "2i", 0.3898, 0.1629, 0.3595], ["C", "2i", 0.4058, 0.67, 0.8654], ["C", "2i", 0.482, 0.9295, 0.2476], ["C", "2i", 0.486, 0.0929, 0.2491], ["C", "2i", 0.4977, 0.4002, 0.2452], ["C", "2i", 0.4964, 0.4385, 0.7492], ["O", "2i", 0.3101, 0.371, 0.4676], ["O", "2i", 0.3132, 0.8861, 0.9691], ["N", "2i", 0.0003, 1.0079, 0.8054], ["N", "2i", 0.0122, 0.6006, 0.2942], ["N", "2i", 0.045, 0.2452, 0.9394], ["N", "2i", 0.076, 0.688, 0.5285], ["N", "2i", 0.1464, 0.8947, 0.6008], ["N", "2i", 0.166, 0.3392, 0.0908], ["N", "2i", 0.3961, 0.3123, 0.3587], ["N", "2i", 0.4089, 0.8213, 0.8635], ["H", "2i", 0.3056, 0.1009, 0.4525], ["H", "2i", 0.3204, 0.6084, 0.958], ["H", "2i", 0.3492, 0.6404, 0.2774], ["H", "2i", 0.368, 0.1596, 0.7476], ["H", "2i", 0.3735, 0.8862, 0.3366], ["H", "2i", 0.4202, 0.379, 0.8486], ["H", "2i", 0.417, 0.4555, 0.6684], ["H", "2i", 0.441, 0.9362, 0.1528]], "relaxed_in": "r²SCAN+rVV10", "starting_structure": "a measured one from the Crystallography Open Database"}, "values": {"electron_mass_mₑ": 3.8, "electron_masses_by_direction_mₑ": {"at 21° from [1−1−1]": 1.8, "at 13° from [01−1]": 5.0, "at 18° from [110]": 26}, "electron_density_of_states_mass_mₑ": 3.6, "effective_density_of_conduction_states_at_300_K_per_cm3": 1.7e+20, "distance_to_the_next_conduction_band_of_its_spin_eV": 0.04, "hole_mass_mₑ": 5.2, "hole_masses_by_direction_mₑ": {"at 2° from [011]": 2.1, "at 8° from [01−1]": 12, "normal to the bc plane": "over 50"}, "hole_density_of_states_mass_mₑ": 5.1, "effective_density_of_valence_states_at_300_K_per_cm3": 2.9e+20, "distance_to_the_next_valence_band_of_its_spin_eV": 0.01}, "ground_state": {"method": "r²SCAN+rVV10", "program": "dft", "energy_above_hull_meV_per_atom": 370, "magnetic_order": "antiferromagnetic"}, "notes_on_the_results": {"notes": ["Holes: 2.06 mₑ at 2° from [011], 11.6 at 8° from [01−1] and 380 normal to the bc plane, with a harmonic mean of 5.22. Their density-of-states mass, with all bands and valleys, is 5.06 mₑ. At the edge's own wavevector, the next band of its spin lies 0.15 eV lower. Among the states within 0.1 eV of the edge, that vertical distance falls to about 0.01 eV.", "The gap of these bands, 1.39 eV, is well under HSE06's, 2.94, but HSE06 can overstate the gaps of such compounds, so either may be the nearer.", "The magnetic cell is twice as large as the crystal's primitive cell. That folds the bands, so the next band can be the same one, brought from another wavevector.", "The remaining notes are on the crystal's structure and ground state.", "Its volume ends 6% smaller than in the measured structure from which it began."], "on_the_method": {"known_error": "We have no test on magnets or on bands as narrow as its electrons' and holes', whose masses depend strongly on the functional, and whose real carriers often hop as small polarons."}}, "run_times": {"this_property": ["r²SCAN+rVV10 single point with band energies, 7 runs (116 atoms, 40 k-points, spin-polarised): from 2.0 min (bands at 31 k-points) to 8.6 min (bands at 253 k-points) on 16 vCPUs (AMD EPYC), summing to 44 min.", "BoltzTraP2, band interpolation and Boltzmann transport (116 atoms, 20 bands, 513 irreducible k-points): 5 s on 4 vCPUs (Intel Xeon).", "Together these used 12 vCPU-hours."]}}